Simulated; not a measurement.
{"formula": "CaPt2Al3", "space_group": "C2/m", "property": "electric field gradients and quadrupole couplings", "method": {"name": "r²SCAN", "program": "dft", "known_error": "These runs use's own PAW data, which differ from the ground state's."}, "notes": ["The gradients are for atoms at rest. Vzz is the tensor's principal value of largest size. A coupling is the size of eQVzz/h, for the isotope's tabulated quadrupole moment Q (Stone, IAEA, INDC(NDS)-0833, 2021). A site's number counts its element's sites in the structure's order.", "Spin–orbit coupling is left out, which can move the gradients at and beside Pt. In our tests it moved some heavy elements' by next to nothing, and Bi's in Bi₂Se₃ by over half."], "caution": "Some of these results are doubtful; see the notes after them.", "values": {"sites": {"Ca1": {"Vzz_1e21_V_per_m2": -0.56, "asymmetry": 0.55, "isotope": "43Ca", "quadrupole_coupling_size_MHz": 0.55, "highest_NQR_line_MHz": 0.114}, "Ca2": {"Vzz_1e21_V_per_m2": -1.56, "asymmetry": 0.77, "isotope": "43Ca", "quadrupole_coupling_size_MHz": 1.54, "highest_NQR_line_MHz": 0.309}, "Pt1": {"Vzz_1e21_V_per_m2": 27.5, "asymmetry": 0.16, "Vzz_axis": "at 59° to its shortest bond (to Al)"}, "Pt2": {"Vzz_1e21_V_per_m2": 11.3, "asymmetry": 0.49, "Vzz_axis": "along c (towards a neighbouring Al)"}, "Pt3": {"Vzz_1e21_V_per_m2": -12.7, "asymmetry": 0.3, "Vzz_axis": "towards a neighbouring Al"}, "Al1": {"Vzz_1e21_V_per_m2": -2.95, "asymmetry": 0.61, "isotope": "27Al", "quadrupole_coupling_size_MHz": 10.4, "highest_NQR_line_MHz": 2.95}, "Al2": {"Vzz_1e21_V_per_m2": 3.86, "asymmetry": 0.32, "isotope": "27Al", "quadrupole_coupling_size_MHz": 13.7, "highest_NQR_line_MHz": 4.02}, "Al3": {"Vzz_1e21_V_per_m2": -1.55, "asymmetry": 0.09, "isotope": "27Al", "quadrupole_coupling_size_MHz": 5.5, "highest_NQR_line_MHz": 1.65}, "Al4": {"Vzz_1e21_V_per_m2": -0.99, "asymmetry": 0.88, "isotope": "27Al", "quadrupole_coupling_size_MHz": 3.49, "highest_NQR_line_MHz": 0.942}, "Al5": {"Vzz_1e21_V_per_m2": 1.54, "asymmetry": 0.89, "isotope": "27Al", "quadrupole_coupling_size_MHz": 5.45, "highest_NQR_line_MHz": 1.47}}}, "structure": {"cell": {"a": 16.439, "b": 4.17, "c": 10.057, "beta": 107.8}, "sites": [["Ca", "2a", 0, 0, 0], ["Ca", "4i", 0.16, 0, 0.7076], ["Pt", "4i", 0.1943, 0, 0.1318], ["Pt", "4i", 0.3616, 0, 0.5473], ["Pt", "4i", 0.4704, 0, 0.2232], ["Al", "2d", 0, 0.5, 0.5], ["Al", "4i", 0.0411, 0, 0.3522], ["Al", "4i", 0.2142, 0, 0.3952], ["Al", "4i", 0.323, 0, 0.0324], ["Al", "4i", 0.3735, 0, 0.7963]], "relaxed_in": "r²SCAN", "starting_structure": "a calculated one from the Alexandria database"}, "ground_state": {"method": "r²SCAN", "program": "dft", "energy_above_hull_meV_per_atom": 37, "magnetic_order": "none"}, "notes_on_the_results": {"notes": ["By Löwdin's projections in the DFT code, Pt1's d orbitals hold 9.10 electrons, and dxy + dx²−y² − (dxz + dyz)/2 − dz² is −0.11, with z along the axis of Vzz; Pt2's d orbitals hold 9.06 electrons, and dxy + dx²−y² − (dxz + dyz)/2 − dz² is −0.04, with z along the axis of Vzz; Pt3's d orbitals hold 9.08 electrons, and dxy + dx²−y² − (dxz + dyz)/2 − dz² is +0.06, with z along the axis of Vzz. These counts move charge from anions to cations, so they compare only between sites with like neighbours, and to about 0.03 electron. A positive imbalance makes Vzz more positive, but uneven p orbitals, which aren't counted, often outweigh it.", "The gradient at Pt1, Pt2 and Pt3 is what is left of large parts that cancel.", "At Ca1, Ca2, Al1, Al2, Al3, Al4 and Al5, a coarser mesh of k-points may change the gradient by up to a quarter, or by 0.04 × 10²¹ V/m² where it is small.", "We haven't compared a gradient at Pt1, Pt2 and Pt3 with measurement, so the known error doesn't cover it.", "Where the asymmetry is near 1, Vzz's sign and axis say little.", "The remaining notes are on the crystal's structure and ground state.", "Another structure of this formula, one built by analogy with a form of CaPd₂Al₃, in space group P6/mmm, lies 13 meV per atom below the crystal."]}, "run_times": {"this_property": ["r²SCAN single point with electric field gradients (18 atoms, 750 k-points): 2.5 min on 16 vCPUs (Intel Xeon).", "r²SCAN single point with electric field gradients on a coarser k-mesh as a check (18 atoms, 288 k-points): 2.0 min on 4 vCPUs (Intel Xeon).", "r²SCAN single point (18 atoms, 288 k-points): 24 s on 16 vCPUs (AMD EPYC).", "Together these used 54 vCPU-minutes."]}}